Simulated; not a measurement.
{"formula": "YBrF2", "space_group": "R-3m", "property": "refractive index and optical absorption", "method": {"name": "r²SCAN+rVV10 by independent particles, moved to HSE06's gap, without excitons, local fields, phonons or spin–orbit coupling", "program": "dft", "known_error": "In our tests on 54 crystals with direct gaps over 1.2 eV, it missed the refractive index measured below the gap by 3% on average, while Abbe numbers were about a quarter too high, and absorption near the edge was often only half the measured."}, "notes": ["Local fields would lower the index and the absorption most for light polarised perpendicular to its layers. In our tests on four layered semiconductors, that index less the one within the layers was 0.2 to 0.6 too high, so a large birefringence may be half the real one, and a small one many times too small or of the wrong sign.", "The onsets rest on HSE06's gap, which is too narrow in such halides, and leave out excitons, which lower a real edge and so take back part of that error. In our tests on five, that gap lay from 1.5 eV under the measured edge of absorption to 0.3 above it.", "The remaining notes are on the crystal's structure and ground state.", "The gap of a halide in r²SCAN+rVV10 is typically 25 to 35% too narrow, by our tests."], "caution": "Some of these results are doubtful; see the notes after them.", "values": {"refractive_index_at_long_wavelengths": 1.81, "electronic_permittivity": 3.27, "refractive_index_at_589_nm": 1.84, "refractive_index_at_589_nm_by_polarisation": {"across c": 1.84, "along c": 1.83}, "birefringence_at_long_wavelengths": 0.008, "birefringence_at_589_nm": 0.009, "abbe_number": 41, "onset_of_direct_absorption_at_1_per_μm_eV": 6.22, "onset_above_band_gap_eV": 0.04, "onset_of_direct_absorption_at_10_per_μm_eV": 6.4, "direct_absorption_at_589_nm_per_μm": 0, "efficiency_of_an_ideal_solar_cell_0.5_μm_thick_by_direct_absorption_percent": 0.0}, "structure": {"cell": {"a": 3.93, "c": 31.276}, "sites": [["Y", "6c", 0, 0, 0.1132], ["Br", "6c", 0, 0, 0.2827], ["F", "6c", 0, 0, 0.1853], ["F", "6c", 0, 0, 0.4513]], "relaxed_in": "r²SCAN+rVV10", "starting_structure": "a calculated one, made by putting other elements into a structure from the Materials Project or the Crystallography Open Database and relaxing it with the learned potential PET-OMat"}, "ground_state": {"method": "r²SCAN+rVV10", "program": "dft", "energy_above_hull_meV_per_atom": 1, "magnetic_order": "none"}, "notes_on_the_results": {"notes": ["Every transition is moved up by 0.75 eV, which makes the least direct gap 6.19 eV, as in HSE06. That is also its band gap.", "The transition across r²SCAN+rVV10's least direct gap, at Γ, is forbidden or nearly so: its Kane energy 2|p|²/m is under 0.01 eV. The first transition at that point whose mean Kane energy is 1 eV or more lies 0.10 eV higher.", "Some polarisation reaches 1 per μm at 6.21 eV, and at 6.38 eV all of them do, a spread of 0.17 eV. By axis, it is first reached at 6.21 eV across c and 6.38 eV along c.", "Up to 13 eV, the mean ε₂, smoothed by 0.1 eV, has peaks of 6.4 at 7.7 eV, 2.8 at 9.9 eV and 4.4 at 11.4 eV.", "Spin–orbit coupling, which is left out, narrows the least direct gap by 0.19 eV, and may move the onsets by as much."]}, "run_times": {"this_property": ["HSE06 single point with band energies (8 atoms, 49 k-points, bands at 3 k-points): 10 s on 16 vCPUs (Intel Xeon).", "r²SCAN+rVV10 single point with independent-particle optics (8 atoms, 121 k-points, 71 bands, k·p interpolation between the k-points): 10 s on 4 vCPUs (AMD EPYC).", "r²SCAN+rVV10 single point with independent-particle optics (8 atoms, 121 k-points, 1 k-point for the optics, 28 empty bands): 7 s on 4 vCPUs (AMD EPYC).", "Together these used 3.8 vCPU-minutes."]}}